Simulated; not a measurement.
{"formula": "YSc3O6", "space_group": "P2_1/m", "property": "band gap", "method": {"name": "HSE06, without phonons or spin–orbit coupling, but for the values that name the coupling", "program": "dft"}, "values": {"band_gap_eV": 4.27, "gap_type": "direct", "valence_top_at": "Γ", "conduction_bottom_at": "Γ", "least_direct_gap_eV": 4.27, "band_gap_with_spin_orbit_eV": 4.27}, "structure": {"cell": {"a": 8.65, "b": 3.183, "c": 8.791, "beta": 108.04}, "sites": [["Y", "2e", 0.0567, 0.25, 0.1948], ["Sc", "2e", 0.1676, 0.25, 0.5907], ["Sc", "2e", 0.4519, 0.25, 0.3308], ["Sc", "2e", 0.677, 0.25, 0.0091], ["O", "2e", 0.1179, 0.25, 0.9559], ["O", "2e", 0.3975, 0.25, 0.5584], ["O", "2e", 0.465, 0.25, 0.102], ["O", "2e", 0.722, 0.25, 0.7703], ["O", "2e", 0.7949, 0.25, 0.2573], ["O", "2e", 0.9243, 0.25, 0.5924]], "relaxed_in": "r²SCAN", "starting_structure": "a calculated one from the Alexandria database"}, "ground_state": {"method": "r²SCAN", "program": "dft", "energy_above_hull_meV_per_atom": 42, "band_gap_eV": 3.19, "magnetic_order": "none"}, "notes_on_the_results": {"notes": ["Spin–orbit coupling doesn't change the gap in r²SCAN on this structure, and so is taken not to change HSE06's."], "on_the_method": {"known_error": "In our tests on crystals other than halides to which it gave 4 to 6 eV, HSE06 missed 14 measured band gaps by 0.4 eV on average, nearly always too narrow, and 28 edges of absorption by as much, either way."}}, "run_times": {"this_property": ["HSE06 single point (20 atoms, 30 k-points): 46 s on 16 vCPUs (AMD EPYC).", "r²SCAN+SOC single point with band energies (20 atoms, 48 k-points, with a search for the band edges): 2.6 min on 16 vCPUs (AMD EPYC).", "Together these used 54 vCPU-minutes.", "Of these, the runs added for a study of the band edges with spin–orbit coupling used 41 vCPU-minutes."]}}